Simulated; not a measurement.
{"formula": "Ac3Be2CrO8", "space_group": "P-3m1", "property": "relaxed structure and formation energy", "method": {"name": "r²SCAN+U (U = 1 eV on Cr)", "program": "dft", "known_error": "On oxides and halides with a U in our tests, it missed measured formation enthalpies by 0.03 eV per atom and volumes by 1% on average."}, "notes": ["A learned potential took the relaxation's first steps, and DFT finished it. No distortion of lower symmetry was looked for, except any that an order of spins or orbitals brings, so the crystal may be unstable against one.", "The values with spin–orbit coupling rest on a further run, with no atom moved and the spins started along c. All the others leave it out.", "The hull is built from a list of measured and predicted phases of these elements, in the same method. Most of those were relaxed by a learned potential and then loosely by DFT, which in a few left the potential's cell as it was.", "The energies of the metals with a U, and of O₂, F₂ and Cl₂, each have a shift that is fitted to measured formation enthalpies.", "A label such as Ac1 counts that element's sites, in the structure's order.", "The formation energy is relative to hcp Be, Cr's fitted energy, fcc Ac and O₂'s fitted energy.", "Our list of phases has no other structure of this formula, so none was compared.", "Actinium has no stable isotope, so this crystal is radioactive.", "Its gap is called direct or indirect in the zone of the magnetic cell, which is twice as large as the crystal's primitive cell and folds its bands.", "In our tests on oxides, the gap in r²SCAN with a U missed measured ones by 0.5 eV on average, and was about as often too wide as too narrow.", "r²SCAN+U can choose the wrong magnetic order, or give one to a crystal that really has none."], "values": {"formation_energy_eV_per_atom": -3.284, "energy_above_hull_meV_per_atom": 47, "band_gap_eV": 3.76, "gap_is_direct": false, "least_direct_gap_eV": 3.79, "density_g_per_cm3": 8.39, "volume_Å3_per_atom": 12.43, "magnetic_order": "antiferromagnetic", "kind_of_order_is_decided_in_this_method": true, "net_moment_μB_per_formula_unit": 0.0, "formation_energy_with_spin_orbit_eV_per_atom": -3.279, "band_gap_with_spin_orbit_eV": 3.75, "dimensions_of_bonding": 3, "is_polar": false, "nearest_neighbours_Å": {"Be–O": 1.55, "Cr–O": 2.0, "Ac–O": 2.31}, "neighbours": {"Be": "4 O (1 at 1.55 and 3 at 1.68 Å) [BeO₄ tetrahedron, angles 105 to 114°]", "Cr": "6 O at 2.00 Å [CrO₆ octahedron, angles 86 to 94°]", "Ac1": "12 O (6 at 2.72 and 6 at 3.12 Å)", "Ac2": "10 O (1 at 2.31, 6 at 2.70 and 3 at 2.81 Å)", "O1": "1 Be at 1.55 Å and 4 Ac (1 at 2.31 and 3 at 3.12 Å)", "O2": "1 Be at 1.68 Å, 1 Cr at 2.00 Å and 4 Ac (2 at 2.70, 1 at 2.72 and 1 at 2.81 Å)"}, "shortest_distances_of_other_pairs_Å": {"Be–Ac": 3.03, "Cr–Ac": 3.32, "Be–Cr": 3.65, "Ac–Ac": 3.85}, "lowest_mixture_of_other_formulas": [{"formula": "Ac2O3", "space_group": "P-3m1", "share_of_atoms": 0.357, "formation_energy_eV_per_atom": -3.688, "structure_is_from": "the Materials Project"}, {"formula": "AcCrO3", "space_group": "Pm-3m", "share_of_atoms": 0.357, "formation_energy_eV_per_atom": -3.195, "structure_is_from": "the Materials Project"}, {"formula": "BeO", "space_group": "P6_3mc", "share_of_atoms": 0.286, "formation_energy_eV_per_atom": -3.052, "structure_is_from": "the Materials Project"}], "energy_above_that_mixture_meV_per_atom": 47}, "structure": {"cell": {"a": 5.402, "c": 6.889}, "sites": [["Be", "2d", "1/3", "2/3", 0.2762], ["Cr", "1a", 0, 0, 0], ["Ac", "1b", 0, 0, 0.5], ["Ac", "2d", "1/3", "2/3", 0.8367], ["O", "2d", "1/3", "2/3", 0.5019], ["O", "6i", 0.1687, 0.8313, 0.1782]], "relaxed_in": "r²SCAN+U (U = 1 eV on Cr)", "before_relaxation": {"source": "a calculated one from the Alexandria database", "space_group": "P-3m1", "cell": {"a": 5.445, "c": 6.917}, "sites": [["Be", "2d", "1/3", "2/3", 0.2783], ["Cr", "1a", 0, 0, 0], ["Ac", "1b", 0, 0, 0.5], ["Ac", "2d", "1/3", "2/3", 0.8365], ["O", "2d", "1/3", "2/3", 0.5044], ["O", "6i", 0.1691, 0.8309, 0.1805]]}}, "notes_on_the_results": {"notes": ["Through its 4 O, Be shares a face with 1 Ac, edges with 6 Ac, and corners with 3 Cr and 1 Ac. Through its 6 O, Cr shares faces with 8 Ac, and corners with 6 Be. Through its 12 O, Ac1 shares faces with 2 Cr and 6 Ac, edges with 6 Be and 6 Ac, and corners with 6 Ac. Through its 10 O, Ac2 shares faces with 1 Be, 3 Cr and 6 Ac, edges with 3 Be, and corners with 1 Be and 9 Ac.", "Occupations of the d shells' natural orbitals, out of 1 for each spin, with U = 1 eV on Cr: Cr, majority 0.98 × 3, 0.30 × 2 and minority 0.24 × 2, 0.10 × 3."]}, "run_times": {"relaxation_and_ground_state": ["The learned potential PET-OMat, first guess at the structure, which DFT may not use (14 atoms): 8 s on 4 vCPUs (Intel Xeon).", "r²SCAN+U single point, 6 runs: from 9 s (14 atoms, 36 k-points, light settings) to 68 s (28 atoms, 18 k-points, spin-polarised, light settings) on 4 vCPUs (Intel Xeon), summing to 3.4 min.", "r²SCAN+U single point, 3 runs (spin-polarised): from 12 s (28 atoms, 32 k-points, light settings) to 79 s (28 atoms, 144 k-points) on 16 vCPUs (Intel Xeon), summing to 1.8 min.", "r²SCAN+U relaxation (14 atoms, 72 k-points, spin-polarised, 7 steps): 33 s on 16 vCPUs (Intel Xeon).", "r²SCAN+U single point with band energies, 4 runs (28 atoms, spin-polarised): from 22 s (24 k-points, bands at 10 k-points) to 2.1 min (144 k-points, bands at 90 k-points) on 16 vCPUs (Intel Xeon), summing to 5.3 min.", "r²SCAN+U+SOC single point with band energies (28 atoms, 24 k-points, bands at 10 k-points): 3.7 min on 16 vCPUs (Intel Xeon).", "Together these used 3.3 vCPU-hours."]}}